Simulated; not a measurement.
{"formula": "LaPt2Al3", "space_group": "P6/mmm", "property": "relaxed structure and formation energy", "method": {"name": "r²SCAN", "program": "our DFT code", "known_error": "On alloys and other crystals with few anions or none in our tests, it missed measured formation enthalpies by 0.05 eV per atom and volumes by 1.5% on average. Its competing phases and elements may have used any of our builds. Put on one zero, their energies agreed within 0.13 meV per atom in nine of ten, but about one magnetic run in fifty ended in another state."}, "notes": ["A learned potential took the relaxation's first steps, and DFT finished it. No distortion of lower symmetry was looked for, except any that an order of spins or orbitals brings, so the crystal may be unstable against one.", "The values with spin–orbit coupling rest on a further run, with no atom moved. All the others leave it out. In our tests on six compounds, our DFT code and VASP differed by 0.01 eV per atom on average in the coupling's effect on the formation energy.", "The hull is built from a list of measured and predicted phases of these elements, in the same method. Most of those were relaxed by a learned potential and then loosely by DFT, which in a few left the potential's cell as it was.", "In our tests the cohesive energies of 22 transition metals missed by 0.4 eV per atom on average, and a compound carries its elements' errors in proportion.", "The states at the Fermi level are averaged over about 0.1 eV.", "The formation energy is relative to double hcp La, fcc Pt and fcc Al."], "values": {"formation_energy_eV_per_atom": -1.049, "energy_above_hull_meV_per_atom": 76, "cohesive_energy_eV_per_atom": 5.39, "band_gap_eV": 0.0, "states_at_fermi_level_per_eV_per_atom": 0.49, "unenhanced_sommerfeld_coefficient_mJ_per_K2_per_mol_of_atoms": 1.16, "density_g_per_cm3": 9.09, "volume_Å3_per_atom": 18.58, "magnetic_order": "none", "formation_energy_with_spin_orbit_eV_per_atom": -1.03, "band_gap_with_spin_orbit_eV": 0.0, "states_at_fermi_level_with_spin_orbit_per_eV_per_atom": 0.51, "dimensions_of_bonding": 3, "is_polar": false, "nearest_neighbours_Å": {"Pt–Al": 2.64, "La–Pt": 3.2}, "neighbours": {"La": "6 Pt at 3.20 Å and 12 Al at 3.47 Å", "Pt": "6 Al at 2.64 Å, 3 La at 3.20 Å and 3 Pt at 3.20 Å", "Al": "4 Pt at 2.64 Å, 4 Al at 2.77 Å and 4 La at 3.47 Å [icosahedron]"}, "lowest_mixture_of_other_formulas": [{"formula": "LaPt3Al5", "space_group": "Pnma", "share_of_atoms": 0.643, "formation_energy_eV_per_atom": -1.117, "structure_is_by_analogy": true}, {"formula": "La3Pt4Al4", "space_group": "Immm", "share_of_atoms": 0.262, "formation_energy_eV_per_atom": -1.185, "structure_is_from": "Alexandria"}, {"formula": "LaPtAl2", "space_group": "Cmcm", "share_of_atoms": 0.095, "formation_energy_eV_per_atom": -1.019, "structure_is_by_analogy": true}], "energy_above_that_mixture_meV_per_atom": 76}, "structure": {"cell": {"a": 5.544, "c": 4.188}, "sites": [["La", "1a", 0, 0, 0], ["Pt", "2c", "1/3", "2/3", 0], ["Al", "3g", 0.5, 0, 0.5]], "relaxed_in": "r²SCAN", "before_relaxation": {"source": "a calculated one from the Open Quantum Materials Database", "space_group": "P6/mmm", "cell": {"a": 5.547, "c": 4.224}, "sites": [["La", "1a", 0, 0, 0], ["Pt", "2c", "1/3", "2/3", 0], ["Al", "3g", 0.5, 0, 0.5]]}}, "notes_on_the_results": {"notes": ["Another structure of this formula, one from Alexandria in space group C2/m, lies 56 meV per atom below the crystal. That structure has a formation energy of −1.105 eV per atom and 18.9 Å³ per atom, and is listed with 18 atoms in its primitive cell. On its own mesh of k-points, that structure's gap is zero in r²SCAN.", "The relaxed crystal is itself among the listed phases, one built by analogy with a form of LaPd₂Al₃.", "No lower state came from starting with parallel spins."]}, "run_times": {"relaxation_and_ground_state": ["The learned potential PET-MAD, first guess at the structure, which DFT may not use (6 atoms): 12 s on 4 vCPUs (AMD EPYC).", "Our DFT code, r²SCAN single point, 5 runs (6 atoms): from 7 s (441 k-points, light settings) to 16 s (96 k-points, spin-polarised) on 4 vCPUs (Intel Xeon), summing to 57 s.", "Our DFT code, r²SCAN relaxation (6 atoms, 441 k-points, 5 steps): 20 s on 4 vCPUs (Intel Xeon).", "Our DFT code, r²SCAN single point with band energies (6 atoms, 490 k-points, bands at 171 k-points): 16 s on 4 vCPUs (Intel Xeon).", "Our DFT code, r²SCAN single point with density of states (6 atoms, 189 k-points, 1,512-point k-mesh for the density of states): 11 s on 4 vCPUs (Intel Xeon).", "Our DFT code, r²SCAN+SOC single point with density of states (6 atoms, 189 k-points, 1,512-point k-mesh for the density of states): 10 s on 16 vCPUs (Intel Xeon).", "Together these used 10 vCPU-minutes."]}}